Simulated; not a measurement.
{"formula": "ZnGeN2", "space_group": "P2_1/c", "property": "lattice thermal conductivity", "of": {"temperature_K": 600}, "method": {"name": "the phonons' Boltzmann equation with three-phonon, four-phonon and isotope scattering, and wave-like tunnelling between branches, on forces from r²SCAN", "program": "The DFT code, phono3py 4.13 and FourPhonon 1.3, with our own scripts for the force constants", "known_error": "In our test of r²SCAN near 300 K on 44 crystals that are bonded in three dimensions, it lay typically 13% above single crystals' measured values and 50% above polycrystals', and one in ten was off by a factor of 2."}, "notes": ["The conductivity is a mean over directions, for the perfect lattice as it is at 0 K, whether or not that survives to this temperature.", "The force constants were fitted to the forces in 86 randomly displaced supercells, with Born charges found by perturbation theory with r²SCAN.", "The strongest bonds set the cubic forces' share, which says little of a loosely held atom.", "The carriers' medians are weighted by the heat that each mode carries, and that of the free path needn't be the product of the other two. These medians follow whichever modes still carry the heat, so more scattering can raise them.", "Branches are counted from the lowest at each wavevector.", "The phonons' mesh has 567 wavevectors, and a listed mode's share of the heat is that of all its equivalent wavevectors together. The modes nearest Γ also stand for the longer waves that the mesh misses, so their shares, and those of the lowest frequencies, depend on the mesh.", "Tunnelling between branches is in the conductivity, and is left out of the shares of the heat and of the medians.", "The crystal is taken as perfectly ordered, and any mixing of its elements on one kind of site, as in a solid solution, would usually lower the conductivity, and greatly if their masses differ widely.", "Wavevectors q are in the reciprocal axes of the conventional cell.", "The remaining notes are on the crystal's structure and ground state.", "The gap in r²SCAN is typically 20 to 30% too narrow, by our tests."], "structure": {"cell": {"a": 5.477, "b": 6.381, "c": 5.47, "beta": 91.22}, "sites": [["Zn", "4e", 0.1751, 0.1325, 0.4063], ["Ge", "4e", 0.3327, 0.6373, 0.4156], ["N", "4e", 0.2038, 0.6468, 0.101], ["N", "4e", 0.3206, 0.1218, 0.0766]], "relaxed_in": "r²SCAN", "starting_structure": "a calculated one from the Alexandria database"}, "values": {"conductivity_W_per_m_K": 17, "conductivity_by_axis_W_per_m_K": {"a": 15, "b": 17, "c": 19}, "isotopically_pure_conductivity_W_per_m_K": 17, "conductivity_in_100_nm_grains_W_per_m_K": 7.4, "conductivity_by_axis_within_one_100_nm_grain_W_per_m_K": {"a": 6.3, "b": 7.6, "c": 8.4}, "frequency_below_which_heat_is_carried_in_100_nm_grains_cm-1": {"50%": 89, "90%": 199}, "percent_of_heat_by_the_lowest_three_branches_in_100_nm_grains": 69, "lattice_thermal_diffusivity_mm2_per_s": 5.4, "isochoric_heat_capacity_MJ_per_m3_K": 3.14, "heat_carriers": {"median_free_path_nm": 160, "median_speed_km_per_s": 3.5, "median_lifetime_ps": 36, "percent_of_heat_capacity_that_carries_half_the_heat": 0.41}, "frequency_below_which_heat_is_carried_cm-1": {"50%": 62, "90%": 136}, "percent_of_heat_by_frequency_cm-1": {"0 to 40": 27, "40 to 60": 22, "60 to 80": 18, "80 to 100": 14, "100 to 120": 7, "120 to 140": 2, "140 to 160": 2, "160 to 180": 2, "180 to 200": 1, "over 200": 4}, "percent_of_heat_by_branch": {"1": 32, "2": 35, "3": 19, "4": 3, "5": 1, "6": 1, "7 to 48": 10}, "modes_that_carry_the_most_heat": [{"branch": 2, "at": "q = (1/9, 0, 0)", "equivalent_wavevectors": 2, "frequency_cm-1": 24, "speed_km_per_s": 3.5, "lifetime_ps": 290, "percent_of_heat": 2.9}, {"branch": 2, "at": "q = (0, 1/7, 1/9)", "equivalent_wavevectors": 4, "frequency_cm-1": 39, "speed_km_per_s": 3.7, "lifetime_ps": 130, "percent_of_heat": 2.7}, {"branch": 3, "at": "q = (0, 0, 1/9)", "equivalent_wavevectors": 2, "frequency_cm-1": 51, "speed_km_per_s": 7.5, "lifetime_ps": 52, "percent_of_heat": 2.3}, {"branch": 2, "at": "q = (1/9, 1/7, 0)", "equivalent_wavevectors": 4, "frequency_cm-1": 39, "speed_km_per_s": 3.8, "lifetime_ps": 110, "percent_of_heat": 2.3}, {"branch": 2, "at": "q = (0, 0, 1/9)", "equivalent_wavevectors": 2, "frequency_cm-1": 27, "speed_km_per_s": 3.9, "lifetime_ps": 180, "percent_of_heat": 2.3}, {"branch": 1, "at": "q = (1/9, 1/7, 0)", "equivalent_wavevectors": 4, "frequency_cm-1": 35, "speed_km_per_s": 3.5, "lifetime_ps": 120, "percent_of_heat": 2.3}, {"branch": 1, "at": "q = (0, 0, 1/9)", "equivalent_wavevectors": 2, "frequency_cm-1": 24, "speed_km_per_s": 3.6, "lifetime_ps": 210, "percent_of_heat": 2.2}, {"branch": 2, "at": "q = (0, 1/7, 0)", "equivalent_wavevectors": 2, "frequency_cm-1": 31, "speed_km_per_s": 4.0, "lifetime_ps": 140, "percent_of_heat": 2.1}], "heat_capacity_weighted_anharmonic_linewidth_percent_of_frequency": 1.9, "cubic_forces_at_classical_thermal_displacements_percent_of_harmonic": 20, "four_phonon_percent_of_heat_carrying_phonons_scattering": 9, "tunnelling_percent_of_conductivity": 2}, "ground_state": {"method": "r²SCAN", "program": "dft", "energy_above_hull_meV_per_atom": 81, "magnetic_order": "none"}, "notes_on_the_results": {"notes": ["The conductivity would be 11% higher without four-phonon scattering, and 1% lower in the relaxation-time approximation.", "Our own correction for the longest sound waves, which phono3py's mesh samples poorly, gives 17% of the conductivity.", "The grains' walls are taken to scatter every phonon. The conductivity in grains includes 0.36 W/(m K) of tunnelling, which was calculated again with the walls' scattering added to the modes' widths. The values by axis within one grain include tunnelling.", "By the fitted force constants, the lowest optical mode at Γ is 102 cm⁻¹, with 67% of its kinetic energy on Zn, 23% on Ge and 10% on N; and the lowest mode of the waves that double the cell, at q = (1/2, 0, 0), is 77 cm⁻¹, moving the atoms mostly along b, with 44% of its kinetic energy on Ge, 41% on Zn and 15% on N. A mode can be low because its atoms are heavy, so these shares needn't show which atom is held most loosely.", "A separate calculation of its harmonic spectrum, by frozen waves, found no imaginary mode at its own wavevectors.", "The remaining notes are on the crystal's structure and ground state.", "The crystal lies 81 meV per atom above another structure of this formula, a measured one (COD 1528213) in space group Pna2_1."]}, "run_times": {"this_property": ["Drawing of randomly displaced supercells: 2 s on 4 vCPUs (AMD EPYC).", "r²SCAN single point, 58 runs: from 7 s (80 atoms, 4 k-points) to 15 s (80 atoms, 2×2×2 k-mesh) on 16 vCPUs, summing to 10 min.", "r²SCAN single point, 32 runs: from 13 s (48 atoms, 9 k-points) to 24 s (48 atoms, 2×2×2 k-mesh) on 4 vCPUs (AMD EPYC), summing to 10 min.", "r²SCAN DFPT permittivity and Born charges with their ground state (16 atoms, 90 k-points, further k-points of its own for the field's response): 48 s on 16 vCPUs (AMD EPYC).", "phono3py and FourPhonon, phonon Boltzmann transport with three-phonon scattering and randomly sampled four-phonon processes, after a fit of force constants to given forces (16 atoms, 567 three-phonon q-points): 5.7 min on 16 vCPUs (AMD EPYC).", "Together these used 5.1 vCPU-hours."]}}